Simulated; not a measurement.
{"formula": "Zr4SiC2Sb", "space_group": "P-6m2", "property": "orbital make-up of the electronic states", "method": {"name": "r²SCAN, with Löwdin's projections of the states", "program": "our DFT code", "known_error": "In our tests on 61 crystals, our DFT code and VASP agreed within 0.05 eV on a centre and 1 point on a share nine times in ten, but another choice of orbitals often changes a share by 10 to 60% of itself, and typically moves a centre by 0.1 eV, or by 0.3 for an early metal's d and 0.7 for a metal's p."}, "notes": ["Our DFT code projects the states on free atoms' orbitals, made orthogonal by Löwdin's method, and our own script averages over energy, so counts and shares are approximate.", "A shell's centre is the mean energy of the middle 80% of its filled states, over all its element's atoms, and its marks are the means around their 10% and 90% points. Its count includes its share of the bonds, so a formally empty shell has one too.", "Energies are from the Fermi level, and states are counted down to −17 eV. A shell may have gaps between its marks, so its centre is a mean and needn't be a level. Weight in a distant band can pull a mark far out, and the centre too.", "Densities of states are of both spins, and are converged to about 5%, except beside narrow peaks and in dips. Those at the Fermi level are averaged over about 0.1 eV, so beside a steep edge they take in its tail.", "The rest of the states lies in shells that aren't named, such as most elements' outer s, or in no orbital, as between the atoms. Most metals' empty p shells aren't projected on, so their neighbours' counts and shares take in part of that weight.", "These states are calculated without spin–orbit coupling, which would split Sb 5p."], "structure": {"cell": {"a": 3.384, "c": 13.777}, "sites": [["Zr", "2g", 0, 0, 0.3332], ["Zr", "2h", "1/3", "2/3", 0.1498], ["Si", "1a", 0, 0, 0], ["C", "2i", "2/3", "1/3", 0.2424], ["Sb", "1d", "1/3", "2/3", 0.5]], "relaxed_in": "r²SCAN", "starting_structure": "a calculated one from the Open Quantum Materials Database"}, "values": {"filled_shells": {"Zr 4d": {"electrons_per_atom": 3.0, "centre_eV": null, "lower_mark_eV": null, "upper_mark_eV": -0.5}, "Si 3p": {"electrons_per_atom": 2.8, "centre_eV": -2.56, "lower_mark_eV": -5.2, "upper_mark_eV": -1.1}, "C 2p": {"electrons_per_atom": 3.3, "centre_eV": -3.32, "lower_mark_eV": -4.6, "upper_mark_eV": -2.5}, "Sb 5s": {"electrons_per_atom": 1.6, "centre_eV": -10.07, "lower_mark_eV": -11.9, "upper_mark_eV": -6.2}, "Sb 5p": {"electrons_per_atom": 3.5, "centre_eV": -3.62, "lower_mark_eV": null, "upper_mark_eV": -1.1}}, "states_at_the_fermi_level_per_eV_per_atom": 0.47, "mean_states_per_eV_per_atom_in_ranges_from_the_fermi_level": {"−1.5 to 0 eV": 0.34, "−0.3 to 0 eV": 0.38, "0 to 0.3 eV": 0.49, "0 to 1.5 eV": 0.45}, "shares_at_the_fermi_level_percent": {"Zr 4d": 64, "Sb 5p": 17, "Si 3p": 9, "C 2p": 4, "Sb 5s": 1, "the rest": 5}, "states_at_the_fermi_level_per_eV_per_atom_of_its_element": {"Zr 4d": 0.6, "Si 3p": 0.32, "C 2p": 0.084, "Sb 5s": 0.025, "Sb 5p": 0.64}}, "ground_state": {"method": "r²SCAN", "program": "our DFT code", "energy_above_hull_meV_per_atom": 102, "magnetic_order": "none"}, "notes_on_the_results": {"notes": ["Part of Zr 4d lies far down, among the s bands, which pull its lower mark down to −7.9 eV, and can pull its centre too, which comes out at −2.88 eV, so neither is given as a value.", "Part of Sb 5p lies far down, among the s bands, which pull its lower mark down to −6.4 eV, so that isn't given as a value.", "Within 1.5 eV of the Fermi level the density of states, per eV and atom and averaged over about 0.1 eV, is highest (0.52) at +0.85 eV. Within 1.5 eV of the Fermi level it is lowest (0.24) at −1.00 eV."]}, "run_times": {"this_property": ["Our DFT code, r²SCAN single point with density of states (8 atoms, 432 k-points, 2,420-point k-mesh for the density of states): 50 s on 4 vCPUs (Intel Xeon)."]}}